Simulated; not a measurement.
{"formula": "Pd8In2Se", "space_group": "P4/mmm", "property": "surface energy and work function", "of": {"face": "(1 0 1)", "terminations": ["Pd, with Pd at 0.68 Å beneath it as cut", "Pd, with In at 0.69 Å beneath it as cut"]}, "method": {"name": "r²SCAN on a slab", "program": "dft", "known_error": "In our r²SCAN tests, work functions were 0.2 eV too low on average and up to 0.7 (37 faces of 16 crystals), and five elements' mean surface energies within 21% of measurement; compounds' are untested."}, "notes": ["The surface stress is rough: in our test on one face of a metal, it went from 0.8 to 1.9 N/m with the mesh and the thickness.", "The cut isn't flat, but goes round some atoms.", "The cut breaks 27.5 Pd–Pd (2.82 to 3.12 Å), 16.9 Pd–In (2.80 to 2.85 Å) and 4.2 Pd–Se (2.55 Å) bonds per nm², for the two new faces together.", "The slab's two sides differ, so its energy and stress are their means, and any pair of numbers is in the order of the terminations.", "The slab is bare and stoichiometric. A learned potential (PET-OMat) chose its cut and starting positions, from which r²SCAN relaxed it, with its middle held. A reconstruction may have been missed, and no other thickness was tried."], "structure": {"cell": {"a": 4.031, "c": 11.032}, "sites": [["Pd", "2e", 0, 0.5, 0.5], ["Pd", "2g", 0, 0, 0.3204], ["Pd", "4i", 0, 0.5, 0.1414], ["In", "2h", 0.5, 0.5, 0.3232], ["Se", "1a", 0, 0, 0]], "relaxed_in": "r²SCAN", "starting_structure": "a calculated one from the Materials Project", "slab": {"atoms": 33, "thickness_A": 11.4, "surface_cell": {"a": 4.03, "b": 11.74, "gamma": 90.0}}}, "values": {"mean_surface_energy_J_per_m2": 1.33, "work_function_eV": [4.54, 4.43], "mean_tensile_surface_stress_averaged_over_directions_N_per_m": 1.0, "outer_atoms_move_out_from_slab_middle_A": [{"Pd": -0.19}, {"Pd": -0.16}]}, "ground_state": {"method": "r²SCAN", "program": "dft", "energy_above_hull_meV_per_atom": 0, "magnetic_order": "none"}, "notes_on_the_results": {"notes": ["Another cut of this face gives 1.32 J/m²."]}, "run_times": {"this_property": ["The learned potential PET-OMat, first guess at the structure, which DFT may not use (11 atoms): 11 s on 4 vCPUs (AMD EPYC).", "The learned potential PET-OMat, screening and relaxations of candidate slabs, 3 runs (at most 112 atoms): from 28 s (1 face) to 5.3 min (13 faces) on 16 vCPUs (AMD EPYC), summing to 7.4 min.", "r²SCAN relaxation in a fixed cell, 4 runs (cell with vacuum, 4 steps): from 16 s (22 atoms, 49 k-points) to 1.9 min (66 atoms, 20 k-points) on 16 vCPUs (AMD EPYC), summing to 4.1 min.", "r²SCAN single point, 8 runs: from 17 s (11 atoms, 1,190 k-points) to 83 s (66 atoms, 35 k-points, cell with vacuum) on 16 vCPUs (AMD EPYC), summing to 6.0 min.", "Together these used 4.7 vCPU-hours.", "These runs were for 4 cuts of its faces together."]}}